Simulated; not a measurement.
{"formula": "CoRhSe4", "space_group": "P2/m", "property": "magnetic ground state among collinear orders", "method": {"name": "r²SCAN+rVV10", "program": "dft", "known_error": "On metals of V to Ni other than oxides and halides in our tests, it told rightly whether a magnet has a net moment or is an antiferromagnet in 82 of 96, made strong magnets' net moments 14% too large on average, and gave moments to 13 of 22 that have no magnetic order. Its competing phases and elements may have used any of our builds. Put on one zero, their energies agreed within 0.13 meV per atom in nine of ten, but about one magnetic run in fifty ended in another state."}, "values": {"magnetic_order": "none", "kind_of_order_is_decided_in_this_method": true, "net_moment_μB_per_formula_unit": 0.0}, "structure": {"cell": {"a": 5.082, "b": 3.536, "c": 6.183, "beta": 90.04}, "sites": [["Co", "1a", 0, 0, 0], ["Rh", "1f", 0, 0.5, 0.5], ["Se", "2m", 0.2577, 0, 0.3194], ["Se", "2n", 0.2454, 0.5, 0.844]], "relaxed_in": "r²SCAN+rVV10", "starting_structure": "a calculated one from the Alexandria database"}, "ground_state": {"method": "r²SCAN+rVV10", "program": "dft", "energy_above_hull_meV_per_atom": 74}, "notes_on_the_results": {"notes": ["Another structure of this formula, one built by analogy with a form of CoRhS₄, in space group P2_1/c, lies 74 meV per atom below the crystal.", "No lower state came from starting with parallel or opposed spins."]}}